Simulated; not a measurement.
{"property": "capture of carriers at a defect's level", "host": "α-quartz SiO₂", "formula": "SiO2", "space_group": "P3_221", "defect": "Ge on a site of Si next to a vacancy of O", "symbol": "Ge_Si–v_O", "level": "(+2/+1)", "series": ["Capture at the levels of Ge_Si–v_O in α-quartz SiO₂", "Capture at the (+2/+1) level of Ge_Si in α-quartz SiO₂, alone and with a neighbouring defect", "Capture at the (+2/+1) level of v_O in α-quartz SiO₂, alone and with a neighbouring defect"], "method": "Every value is calculated by DFT, and not measured, in our plane-wave PAW DFT code. Each is under its method's name: the screened hybrid HSE06; DD-r²SCAN, which is r²SCAN with a share of 1/ε∞ = 0.417 of unscreened exact exchange; the middle-range hybrid HISS; or plain r²SCAN, whose gap is too narrow. The cell has 144 sites, on r²SCAN's lattice, with one mean-value k-point and smooth cutoffs centred on 510 eV (HSE06 and HISS) and 540 eV (DD-r²SCAN and r²SCAN). Each charge's start came from a search of many sites, shapes and spins in r²SCAN and HSE06, on an earlier build. HSE06 relaxed those starts. To find two states that a downhill path joins, one charge's structure is then given the other charge and relaxed. Each method relaxed both states at those spins, and followed each along the line through the minima, with closed shells kept unpolarised. Lower electronic states were searched for at both minima's structures, and not at the other points. The points take a looser SCF tolerance than the default, which moved a test's energy by under 0.2 meV. Where the carrier leaves its orbital on the defect, the difference of the two curves is extended as a straight line. Levels have Kumagai and Oba's correction (Phys. Rev. B 89, 195205), and count from that method's own band edges. The ions beyond the cell are added, as a second vibration that a point charge displaces, to the relaxation energies, Huang–Rhys factors, light, barriers and cross-sections. Cross-sections follow Alkauskas, Yan and Van de Walle (Phys. Rev. B 90, 075202), on each method's anharmonic curves. All take HSE06's electron–phonon coupling with the bands within 26 meV of the edge, uncorrected for the cell's charge, and a point charge's Sommerfeld factor at HSE06's harmonic mean mass. That analysis is by our own code. There is no spin–orbit coupling, dispersion term, vibrational entropy or narrowing of the gap by vibrations.", "lab_check": {"result": "This kind missed most of the marks that were set before it was compared with measurements. Only its levels passed. The figures are HSE06's, mostly for Si, Ge and GaN, and no gate oxide or silicon nitride was checked.", "levels": "Passed in HSE06 and DD-r²SCAN, and missed in the other two. 55 of 57 were found, and missed by 0.13 eV on average (10% of the gap), and by up to 0.67. DD-r²SCAN's missed by 0.13, HISS's by 0.18 and r²SCAN's by 0.28. Differences within a host missed by 0.14 eV, which is 90% of their mean size, though those over 0.2 eV had the right sign in 93% of pairs. The only three in oxides (Ga₂O₃ and ZnO) were all about 0.4 eV too shallow (34 to 71% of their depth). HSE06's gaps of GaN and AlN are 8% too narrow, and the other hybrids' 5 to 16% too wide. Oxides' gaps may be further off.", "relaxation_energies": "Missed. 20 were too large by 0.17 eV on average (53% of the measured mean), as an offset and not a factor, and the other hybrids' were larger still. In GaN about 0.07 eV of that comes from how the measured ones are defined. Changes within a host were good to 28%, and those over 0.1 eV had the right sign in 96% of pairs. Ten phonon energies were 37% too low, largely as they leave out the ions beyond the cell.", "light": "Missed. All 16 energies were too low, by 0.45 eV on average (17%; DD-r²SCAN's missed by 12% and HISS's by 11%) and by up to 1.3 in ZnO, though changes over 0.2 eV within a host all had the right sign. Ten widths in GaN were within 11% on average, but their order was unreliable.", "cross_sections": "Missed badly. 30 of 44 got a value. The 16 that release under three times their relaxation energy were off by a median factor of 10, and by up to 10⁵. The other 14 were off by a median factor of about 6,000, and by up to 10¹⁰ or more, nearly all too low, as were all 7 at attractive centres.", "barriers": "Missed. The cross-sections' own had a value for only 11, which missed by 0.02 eV on average, or as much as their size. Of the 16 classical barriers on the curves, 8 were under 0.1 eV, and the rest were 0.12 to 2.3 eV. So a high barrier or a small cross-section here doesn't show that the real capture is slow."}, "known_error": "A random sample, of 69 levels of 25 defects, was repeated in HSE06 in a cell about twice as large, at one k-point. In gaps over 2 eV the levels moved by 0.3% of the gap on average, the relaxation energies by 1.5% of their mean and the barriers by 5% of theirs. In narrower gaps those were 1.3%, 7% and 27%, the last mostly in a few cases. Cross-sections typically moved under twofold, but at worst by over 10⁵ (in Ge). By the later, fuller set of those repeats, about one in nine distances between the minima, and one in seven Huang–Rhys factors, moved by 10% or more. Searching 26 crossings in all coordinates changed their barriers by about 20% of their mean, and lowered 5 by over 0.1 eV. In a small cell, VASP's HSE06 repeated 172 sums of the two relaxation energies to 0.3% of their mean in the wider gaps, and to 0.5% in the narrower. In one more it ended in another electronic state, and was 55% higher. A barrier that rests on an extended curve is rough. Searching 61 defects again, with three times the random moves, found a lower state at 7 of their 183 stable charges (4%).", "definitions": "Q is the mass-weighted distance along the straight line from the higher charge's minimum (x = 0) to the lower's (x = 1). A charge's relaxation energy is its energy at the other's structure above its own minimum. Its phonon energy is from the cell's curvature along Q about that minimum, and its Huang–Rhys factor counts the phonons in its relaxation. A barrier on the curves is the least classical energy at which the two states meet, with the carrier at its band's edge. Tunnelling or a crossing off the line can make a real activation energy far lower, and a repulsive centre's field adds to it. Marcus's is (released − λ)²/4λ, for the mean relaxation energy λ, where the two are within twofold. A capture is inverted if it releases more than the final charge's relaxation energy. Light's energies are vertical ones, between the level and that band's edge. They're given where they lie in the gap and both charges keep the carrier on the defect, and don't show that it glows. A width is at half height, for a Gaussian. It takes one vibration along the line for all those in the cell, and so is narrower than they would give wherever soft and stiff ones both take part. A cross-section is for direct capture by many phonons alone, into one final structure, and is the coefficient over √(3kT/m), with the density-of-states mass. It leaves out capture through excited or hydrogen-like states, other vibrations, Auger capture and light, so a real one can be far larger. The carrier is taken to be in its band, though many oxides trap holes by themselves. A host's atom between the sites, with an empty site beside it, has sometimes just swung aside by about 1 Å, with its bonds whole. A small v is a vacancy.", "notes_with_values_in_HSE06_unless_they_name_another_method": ["Some of these results are doubtful; see the notes after them."], "band_gap_eV": {"HSE06": 7.82, "DD-r²SCAN": 10.58, "HISS": 8.97, "r²SCAN": 6.61}, "level_above_valence_band_eV": {"HSE06": 2.28, "DD-r²SCAN": 3.87, "HISS": 2.96, "r²SCAN": 1.31}, "distance_between_the_minima_u½Å": {"HSE06": 6.73, "DD-r²SCAN": 6.69, "HISS": 6.65, "r²SCAN": 7.0}, "longest_move_of_an_atom_Å": {"HSE06": 0.74, "DD-r²SCAN": 0.73, "HISS": 0.73, "r²SCAN": 0.78}, "part_of_each_relaxation_energy_from_ions_beyond_the_cell_eV": 0.33, "states": [{"charge": 2, "net_spin_μB": 0, "structure_in_HSE06": "One Si lies between the sites, with 4 O at 1.58 to 1.81 Å. One Ge lies 0.65 Å from a 4-fold site of Si, with 3 O at 1.65 to 1.68 Å. A 2-fold site of O is empty, 3.03 Å from the Si and 2.26 Å from the Ge. A 4-fold site of Si is empty, 1.42 Å from the Si and 3.66 Å from the Ge. The two empty sites are 1.62 Å apart. Those two atoms are 5.03 Å apart.", "relaxation_energy_eV": {"HSE06": 2.1, "DD-r²SCAN": 2.33, "HISS": 2.29, "r²SCAN": 1.88}, "phonon_energy_meV": {"HSE06": 19, "DD-r²SCAN": 20, "HISS": 20, "r²SCAN": 18}, "Huang_Rhys_factor": {"HSE06": 96.0, "DD-r²SCAN": 100.0, "HISS": 100.0, "r²SCAN": 88.0}}, {"charge": 1, "net_spin_μB": 1, "structure_in_HSE06": "One Si lies between the sites, with 4 O at 1.58 to 1.81 Å. One Ge lies on a 4-fold site of Si, with 3 O at 1.74 to 1.75 Å. A 2-fold site of O is empty, 3.03 Å from the Si and 1.51 Å from the Ge. A 4-fold site of Si is empty, 1.42 Å from the Si and 2.97 Å from the Ge. The two empty sites are 1.62 Å apart. Those two atoms are 4.37 Å apart.", "relaxation_energy_eV": {"HSE06": 3.1, "DD-r²SCAN": 3.37, "HISS": 3.41, "r²SCAN": 3.02}, "phonon_energy_meV": {"HSE06": 30, "DD-r²SCAN": 31, "HISS": 31, "r²SCAN": 29}, "Huang_Rhys_factor": {"HSE06": 96.0, "DD-r²SCAN": 100.0, "HISS": 100.0, "r²SCAN": 96.0}}], "electron_capture": {"reaction": "Ge_Si–v_O(+2) + e⁻ → Ge_Si–v_O(+1)", "centre": "attractive", "energy_released_eV": {"HSE06": 5.54, "DD-r²SCAN": 6.71, "HISS": 6.02, "r²SCAN": 5.29}, "barrier_rests_on_an_extended_curve_in": "DD-r²SCAN, HISS and r²SCAN", "barrier_on_the_curves_eV": {"HSE06": "not found, as the level stops moving", "r²SCAN": "0.2 to 0.5, by where the extension begins"}, "Marcus's_barrier_eV": {"HSE06": 0.83, "DD-r²SCAN": 1.31, "HISS": 0.88, "r²SCAN": 0.83}, "emitted_light_eV": {"HSE06": 2.44, "DD-r²SCAN": 3.34, "HISS": 2.61, "r²SCAN": 2.27}, "absorbed_light_that_frees_the_carrier_eV": {"HSE06": 7.64, "DD-r²SCAN": 9.04, "HISS": 8.3}, "doubts_on_the_cross_section": "An attractive centre often captures much faster through its hydrogen-like states.", "direct_multiphonon_cross_section_at_300_K_cm²": {"DD-r²SCAN": 6.8e-21, "HISS": 1.3e-17}, "its_range_among_the_hybrids_in_decades": 3.3, "in_HSE06": {"coupling_eV_per_u½Å": 0.032, "coupling_taken_at": "Ge_Si–v_O(+1)", "Sommerfeld_factor_at_300_K": 51.0}}, "hole_capture": {"reaction": "Ge_Si–v_O(+1) + h⁺ → Ge_Si–v_O(+2)", "centre": "repulsive", "energy_released_eV": {"HSE06": 2.28, "DD-r²SCAN": 3.87, "HISS": 2.96, "r²SCAN": 1.31}, "barrier_on_the_curves_eV": {"HSE06": 0.01, "HISS": 0.09, "r²SCAN": 0.08}, "Marcus's_barrier_eV": {"HSE06": 0.01, "DD-r²SCAN": 0.09, "HISS": 0.0, "r²SCAN": 0.13}, "emitted_light_eV": {"HSE06": 0.18, "DD-r²SCAN": 1.54, "HISS": 0.67}, "its_width_at_0_K_eV": {"DD-r²SCAN": 0.64}, "absorbed_light_that_frees_the_carrier_eV": {"HSE06": 5.39, "DD-r²SCAN": 7.24, "HISS": 6.36, "r²SCAN": 4.34}, "no_cross_section": "No usable electron–phonon coupling was obtained."}, "agreement_between_methods": {"the_level_lies": {"in the gap's lower half": "HSE06, DD-r²SCAN, HISS and r²SCAN"}, "the_lower_barrier_on_the_curves_is": {"the hole's": "DD-r²SCAN and HISS"}, "the_electron's_capture_is": {"inverted": "HSE06, DD-r²SCAN, HISS and r²SCAN"}, "the_hole's_capture_is": {"inverted": "HSE06, DD-r²SCAN and HISS", "not inverted": "r²SCAN"}, "range_of_λ_among_the_hybrids_as_percent_of_its_mean": 9}, "atoms_in_HSE06": {"orbital_that_takes_the_carrier": "By Löwdin's projections at x = 0.43 and one k-point, which can make like atoms differ, it has 64% on Ge1 (mostly p), 10% on O4 (mostly p), 8% on O6 (mostly p) and 7% on O5 (mostly p), and 1% on the half of the atoms that is furthest from the defect.", "bonds_and_near_distances_that_change_most_Å_from_+2_to_+1": ["Si1–Ge1 5.026 → 4.370", "O4–Ge1 1.651 → 1.754", "O6–Ge1 1.677 → 1.752", "O5–Ge1 1.672 → 1.744", "Si2–O6 1.673 → 1.612", "Si3–O5 1.663 → 1.606", "Si4–O4 1.644 → 1.609"], "shortest_distances_between_a_vacancy's_neighbours_Å": ["Si–Ge 5.03 → 4.37 (3.06 in the perfect crystal)"], "columns": "atom | place at x = 0, in Å from the defect's middle | move to x = 1, in Å | moments at x = 0 and 1, in μB | Bader charges likewise", "nearest_atoms": ["Si1 | -1.29 1.28 -1.48 | 0.01 -0.02 -0.01 | 0.00 0.01 | 3.33 3.32", "Ge1 | 1.21 -1.95 1.44 | -0.17 0.69 -0.23 | 0.00 0.63 | 2.53 1.98", "O1 | -1.65 1.91 -0.07 | 0.01 -0.01 -0.01 | 0.00 0.00 | -1.67 -1.68", "O2 | -1.67 -0.25 -1.55 | 0.00 -0.01 -0.01 | 0.00 0.00 | -1.66 -1.67", "O3 | 0.23 1.47 -1.91 | 0.00 -0.01 -0.02 | 0.00 0.00 | -1.66 -1.67", "O4 | -0.05 -1.85 2.50 | 0.07 -0.06 -0.02 | 0.00 0.12 | -1.42 -1.47", "O5 | 2.65 -1.28 1.96 | 0.00 0.00 -0.08 | 0.00 0.07 | -1.40 -1.50", "O6 | 1.04 -2.49 -0.14 | 0.00 0.04 0.06 | 0.00 0.09 | -1.38 -1.48", "O7 | -2.21 2.26 -2.70 | 0.00 -0.01 -0.01 | 0.00 0.00 | -1.70 -1.70", "Si2 | 2.10 -3.67 -0.69 | -0.04 0.07 0.11 | 0.00 0.01 | 3.34 3.34", "Si3 | 3.65 -1.79 3.19 | -0.09 0.01 -0.09 | 0.00 0.01 | 3.35 3.35", "Si4 | -1.56 -1.61 3.10 | 0.11 -0.04 -0.02 | 0.00 0.01 | 3.35 3.35"]}, "curves_in_HSE06": {"columns": "x | Q in u½Å | the cell's energy in eV above its own minimum, of Ge_Si–v_O(+2) | of Ge_Si–v_O(+1). Brackets mark a point that the curve leaves out, as one charge's electrons are changing their state there or before it, and a dash one that wasn't obtained.", "points": ["-0.94 | -6.34 | 2.596 | –", "-0.72 | -4.83 | 1.416 | (2.199)", "-0.50 | -3.39 | 0.637 | (1.912)", "-0.29 | -1.94 | 0.187 | (2.088)", "0.00 | 0.00 | 0.000 | (2.772)", "0.14 | 0.96 | 0.035 | 2.512", "0.29 | 1.92 | 0.134 | 1.915", "0.43 | 2.88 | 0.292 | 1.322", "0.57 | 3.84 | 0.519 | 0.794", "0.71 | 4.81 | 0.830 | 0.373", "0.86 | 5.77 | 1.242 | 0.097", "1.00 | 6.73 | 1.766 | 0.000", "1.17 | 7.89 | 2.539 | 0.148", "1.35 | 9.07 | 3.432 | 0.594", "1.54 | 10.36 | (4.472) | 1.371", "1.76 | 11.86 | (5.718) | 2.521"]}, "host_crystal": {"primitive_cell_Å": ["4.9192 0.0000 0.0000", "-2.4596 4.2602 0.0000", "0.0000 0.0000 5.4160"], "supercell_matrix": [[-2, 1, 0], [-2, -3, 0], [2, 1, 2]], "nearest_image_Å": 13, "means_over_directions_in_r²SCAN": {"optical_permittivity": 2.4, "static_permittivity": 4.5, "mean_longitudinal_optical_phonon_meV": 124}, "masses_of_one_band_and_valley_in_HSE06": {"electron": {"density_of_states": 0.49, "harmonic_mean": 0.49}, "hole": {"density_of_states": 4.2, "harmonic_mean": 3.0}}}, "notes_on_the_results": {"notes_with_values_in_HSE06_unless_they_name_another_method": ["Ge_Si–v_O(+1) is never the lowest charge (a negative U), by at least 0.28 eV: +2 and 0 are equal at 2.00 eV from the valence band's edge.", "When the lowest Ge_Si–v_O(+2) was given an electron, it relaxed to a state 0.34 eV above the lowest Ge_Si–v_O(+1).", "In HSE06, DD-r²SCAN, HISS and r²SCAN the charge correction of Ge_Si–v_O(+2) is large or fits poorly, so the level is less sure.", "In HSE06 the level stops moving along the line before it reaches the conduction band. An excited state, which an extended curve may follow, or other motions could still take it there, so this doesn't show that electrons are captured slowly.", "In HSE06, DD-r²SCAN, HISS and r²SCAN the carrier changes its orbital on the defect between the minima. The curves keep to one orbital, so barriers beyond that change are less sure.", "In HSE06, DD-r²SCAN, HISS and r²SCAN an atom moves by over 0.6 Å, so one straight vibration describes the change only roughly.", "A level that involves a strongly relaxed state can depend on the cell. "]}, "run_times": ["HSE06 relaxation and search for lower electronic states in our DFT code, 4 runs (143 atoms): 16 to 22 s each on one H100.", "HSE06 in our DFT code: both charges' relaxations, the points of both curves, and the searches for lower electronic states (143 atoms): 137 s on one H100.", "HSE06 relaxation of the perfect supercell, and band edges in the primitive cell, in our DFT code (144 atoms): 15 s on one H200.", "HSE06 electron–phonon couplings with the band edges in our DFT code (143 atoms): 76 s on one H100.", "DD-r²SCAN in our DFT code: both charges' relaxations, the points of both curves, and the searches for lower electronic states (143 atoms): 203 s on one H100.", "DD-r²SCAN relaxation of the perfect supercell, and band edges in the primitive cell, in our DFT code (144 atoms): 14 s on one H200.", "HISS in our DFT code: both charges' relaxations, the points of both curves, and the searches for lower electronic states (143 atoms): 197 s on one H100.", "HISS relaxation of the perfect supercell, and band edges in the primitive cell, in our DFT code (144 atoms): 24 s on one H200.", "r²SCAN in our DFT code: both charges' relaxations, the points of both curves, and the searches for lower electronic states (143 atoms): 695 s on 32 vCPUs (AMD EPYC 9755).", "r²SCAN relaxation of the perfect supercell, and band edges in the primitive cell, in our DFT code (144 atoms): 10 s on 32 vCPUs (AMD EPYC)."]}